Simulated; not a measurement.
{"formula": "HgZrTeO6", "space_group": "P-31c", "property": "orbital make-up of the electronic states", "method": {"name": "r²SCAN, with Löwdin's projections of the states", "program": "our DFT code", "known_error": "In our tests on 61 crystals, our DFT code and VASP agreed within 0.05 eV on a centre and 1 point on a share nine times in ten, but another choice of orbitals often changes a share by 10 to 60% of itself, and typically moves a centre by 0.1 eV, or by 0.3 for an early metal's d and 0.7 for a metal's p."}, "notes": ["Our DFT code projects the states on free atoms' orbitals, made orthogonal by Löwdin's method, and our own script averages over energy, so counts and shares are approximate.", "A shell's centre is the mean energy of the middle 80% of its filled states, over all its element's atoms, and its marks are the means around their 10% and 90% points. Its count includes its share of the bonds, so a formally empty shell has one too.", "What a shell has below the lowest energy that is counted, as in the 2s bands of N, O and F, is left out, so its count can be short.", "Energies are from the valence-band top, and states are counted down to −12 eV, or −17 for Hg 5d and Te 5s. A shell may have gaps between its marks, so its centre is a mean and needn't be a level. Weight in a distant band can pull a mark far out, and the centre too.", "The shares of the highest filled and the lowest empty state are means over any states that are degenerate with them. Those within 0.3 eV can differ, since a flatter band nearby can outweigh that state.", "These states are calculated without spin–orbit coupling, which would split Hg 5d and Te 5p.", "The remaining notes are on the crystal's structure and ground state.", "The gap in r²SCAN is typically 20 to 30% too narrow, by our tests."], "caution": "Some of these results are doubtful; see the notes after them.", "values": {"filled_shells": {"Hg 5d": {"electrons_per_atom": 9.9, "centre_eV": -4.45, "lower_mark_eV": -5.5, "upper_mark_eV": -2.1}, "Zr 4d": {"electrons_per_atom": 1.7, "centre_eV": -3.21, "lower_mark_eV": -5.8, "upper_mark_eV": -1.2}, "Te 5s": {"electrons_per_atom": 0.7, "centre_eV": -9.3, "lower_mark_eV": -9.4, "upper_mark_eV": -7.7}, "Te 5p": {"electrons_per_atom": 1.2, "centre_eV": -5.35, "lower_mark_eV": -6.1, "upper_mark_eV": -3.5}, "O 2p": {"electrons_per_atom": 5.0, "centre_eV": -2.42, "lower_mark_eV": -5.6, "upper_mark_eV": -0.7}}, "shares_within_0.3_eV_of_the_valence_band_top_percent": {"O 2p": 82, "Hg 5d": 14, "Zr 4d": 1, "the rest": 3}, "shares_within_0.3_eV_of_the_conduction_band_bottom_percent": {"O 2p": 23, "Te 5s": 12, "Zr 4d": 3, "the rest": 62}, "shares_of_the_highest_filled_state_percent": {"O 2p": 84, "Hg 5d": 14, "the rest": 2}, "shares_of_the_lowest_empty_state_percent": {"O 2p": 20, "Te 5s": 12, "Zr 4d": 3, "the rest": 66}}, "structure": {"cell": {"a": 5.421, "c": 9.58}, "sites": [["Hg", "2b", 0, 0, 0], ["Zr", "2c", "1/3", "2/3", 0.25], ["Te", "2d", "2/3", "1/3", 0.25], ["O", "12i", 0.0241, 0.3825, 0.639]], "relaxed_in": "r²SCAN", "starting_structure": "a calculated one from the Alexandria database"}, "ground_state": {"method": "r²SCAN", "program": "our DFT code", "energy_above_hull_meV_per_atom": 67, "magnetic_order": "none"}, "notes_on_the_results": {"notes": ["The rest of the states lies in shells that aren't named, such as most elements' outer s, or in no orbital, as between the atoms. At the conduction-band bottom it is so large that the named shells are a poor description. Most metals' empty p shells aren't projected on, so their neighbours' counts and shares take in part of that weight."]}, "run_times": {"this_property": ["Our DFT code, r²SCAN single point with density of states (18 atoms, 108 k-points, 864-point k-mesh for the density of states): 9 s on 16 vCPUs (AMD EPYC)."]}}